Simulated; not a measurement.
{"fragment": "CH2CHCH", "formula": "C3H4", "face": "Co(0001)", "about": "Part of a network of reactions for the thermal atomic layer deposition of Co on itself. The slab was cut from the crystal at rev-vdW-DF2's lattice (a = 2.478, c = 4.003 Å), and is 6.0 Å thick, with its lowest 50% of atoms held. It's a magnet in rev-vdW-DF2, with up to 1.7 μB on an atom, and the learned potentials that proposed its structures take no spin. In rev-vdW-DF2's tests of this slab with Cl, CO and an adatom, a finer k-mesh than the energies' moved an energy of adsorption by up to 0.02 eV (1.2%), a wider cell (where the site was the same) by 0.01 eV (0.7%), and more held layers by 0.02 eV (0.9%), where the percentages are of those energies' mean size. r²SCAN+rVV10 makes the clean slab a stronger magnet than rev-vdW-DF2 does (1.80 μB an atom against 1.67), and can stand apart on it: counted from CH₄ and H₂, it puts a C atom 0.67 eV higher, against at most 0.13 on the pure metals without spin.", "method": "Plane-wave PAW DFT. rev-vdW-DF2 made the structures and vibrations, from starts that learned potentials proposed, and r²SCAN+rVV10, optB88-vdW and RPBE are single points on those structures. optB88-vdW is close kin to rev-vdW-DF2, so their agreement shows little, and RPBE has no dispersion, so it binds large fragments too weakly. A star marks what is adsorbed. Each fragment is alone in its cell on a clean face, where a film that grows is crowded and rough. Energies are electronic, with no zero-point energy unless they say so. The slab is Co64, with its lowest 32 atoms held, in a cell of 0.85 nm² by 22.5 Å, with a dipole correction. Its k-mesh is 2×2 shifted for structures and 3×3 shifted for energies, which are extrapolated from a Gaussian smearing of 0.2 eV. Each energy had a search for lower electronic states. rev-vdW-DF2's also tested for a magnet, and the other methods have spin only where it found one. Free molecules and solids were relaxed in rev-vdW-DF2 too, in cells and meshes of their own, and each method has one cutoff for them and the slab. Atoms count as bonded within 1.22 times the sum of their covalent radii plus 0.1 Å, and hollows of different stacking aren't told apart. Wavenumbers are with the slab held still, so by the reduced mass the stretch of a bond to one of its atoms is too low, by up to about half where that atom is much the lighter.", "search": "The learned potential PET-MAD relaxed 112 starts, which were made by docking it at random sites. It then tried 64 changes to the lowest. Another learned potential relaxed 144 more starts. DFT relaxed 5 of the proposed structures.", "known_errors": ["Against 9 binding energies of H, O and small molecules on Ru, Rh and Ir, derived from measurements, the mean absolute error was 0.33 eV (29% of the mean size) in rev-vdW-DF2, 0.49 (43%) in r²SCAN+rVV10, 0.33 (29%) in optB88-vdW and 0.29 (25%) in RPBE. In rev-vdW-DF2, all of them were too strong. RPBE's error is mostly that of NH₃ and two alkanes, which it binds too weakly or not at all. In rev-vdW-DF2, 7 differences between them of over 0.2 eV (0.61 on average) were 25% off, and 100% had the right sign. So rev-vdW-DF2 missed our pass mark (0.2 eV and 25%, with differences under 50% off and 85% right in sign). Trends between faces are barely tested. No measured case had a halogen, a precursor or a large ligand, or was on Mo or a compound.", "A random 75 early fragments were searched again, about three times as hard and from another seed. In rev-vdW-DF2 that found a state over 0.1 eV lower (3% of a mean formation energy) in 6 of them, by at most 0.8 eV. The larger ones among them had had about 50 to 65 starts on PET-MAD, where later ones have 112."], "first_starts_that_became_something_else_on_PET-MAD": {"CHCH2C* + H*": 1, "CH2CCH* + H*": 1}, "formation_energy_eV": {"reaction": "3 CH4(g) → CH2CHCH* + 4 H2(g)", "rev-vdW-DF2": 2.43, "r²SCAN+rVV10": 2.65, "optB88-vdW": 2.57, "RPBE": 3.81, "range": "1.38 eV, 48% of their mean size (0.22 eV without RPBE)", "signs": "agree"}, "in_rev-vdW-DF2": {"bonded": "C to 3 Co (×2); C to 1 Co; H to 1 Co", "bonds_to_the_slab_Å": {"C1–Co(s)": [1.94, 2.05, 2.08], "C3–Co(s)": [2.03], "C5–Co(s)": [2.14, 2.2, 2.3], "H7–Co(s)": [1.84]}, "own_bonds_Å": {"C1–H2": 1.13, "C1–C3": 1.42, "C3–H4": 1.1, "C3–C5": 1.46, "C5–H6": 1.1, "C5–H7": 1.14}, "bader_charge_e": -0.69, "bader_charges_e": {"C1": -0.44, "H2": 0.02, "C3": -0.09, "H4": 0.05, "C5": -0.3, "H6": 0.04, "H7": 0.02}, "work_function_eV": {"clean": 5.21, "with_it": 4.54}, "d_band_centre_of_the_bonded_atoms_when_clean_eV": -1.39, "moment_of_the_cell_μB": {"clean": 106.89, "with_it": 105.54}, "largest_move_of_a_slab_atom_Å": 0.1, "wavenumbers_cm-1": "174 188 266 311 407 415 548 678 707 836 961 994 1046 1122 1192 1319 1345 2497 2648 2927 3023", "poses_and_their_eV_above_it_on_the_structures_mesh": [["C to 3 Co (×2); C to 1 Co; H to 1 Co", 0.0], ["C to 3 Co; C to 2 Co; C to 1 Co", 0.32]], "structure_Å": "C1 0.00 0.00 1.46; H2 0.95 -0.38 1.93; C3 -1.18 -0.50 2.08; H4 -1.12 -1.30 2.83; C5 -2.47 0.06 1.72; H6 -3.34 -0.39 2.24; H7 -2.51 1.19 1.85; Co(s) -1.31 -0.87 0.09; Co(s) 1.21 -0.85 0.03; Co(s) -0.01 1.36 0.07; Co(s) -2.56 1.35 0.02; Co(s) -3.78 -0.83 0.04"}, "run_times": ["a search for a fragment's poses with the learned potential PET-MAD (71 atoms): 398 s on 16 vCPUs (AMD EPYC).", "relaxations with a learned potential, and not DFT (71 atoms): 16 s on one shared H100.", "rev-vdW-DF2 relaxation of a slab, 6 runs (64 to 71 atoms): 82 to 350 s each on 16 vCPUs (AMD EPYC, Intel Xeon).", "rev-vdW-DF2 single point on a slab, with a search for lower electronic states, 3 runs (64 to 71 atoms): 138 to 294 s each on 16 vCPUs (Intel Xeon).", "r²SCAN+rVV10 single point on a slab, with a search for lower electronic states, 2 runs (64 to 71 atoms): 241 to 579 s each on 16 vCPUs (AMD EPYC, Intel Xeon).", "optB88-vdW single point on a slab, with a search for lower electronic states, 2 runs (64 to 71 atoms): 175 to 277 s each on 16 vCPUs (AMD EPYC, Intel Xeon).", "RPBE single point on a slab, with a search for lower electronic states, 2 runs (64 to 71 atoms): 124 to 628 s each on 16 vCPUs (AMD EPYC, Intel Xeon).", "rev-vdW-DF2 force constants of an adsorbate by finite differences in the DFT code, 2 runs (71 atoms): 450 to 703 s each on 16 vCPUs (AMD EPYC, Intel Xeon)."]}